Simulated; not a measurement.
{"material": "amorphous Al₀.₈B₀.₂O₁.₅ on 4H-SiC", "family": "amorphous insulators on GaN and silicon carbide", "design": {"channel": "4H-SiC", "host": "Al", "guest": "B", "share": 0.2, "nitrogen": 0}, "what": "one periodic stack of amorphous Al₀.₈B₀.₂O₁.₅ and 4H-SiC(0001), with two interfaces", "formula": "Al37B9C120H24O81Si120", "method": "Quenched from the melt with the learned potential PET-MAD, and partly relaxed in r²SCAN with the channel's inner planes held. The barriers use this stack's line-up, HSE06 edges for the channel, and dielectric-dependent PBE0 edges for the vibrating glass. The channel is two mirrored halves, whose backs are capped with hydrogen and face each other across a gap.", "check_against_measurements": {"summary": "Barriers for holes were compared with 18 photoemission values from three groups, mostly of simple oxides on GaN. A change of insulator within one group's values was 0.63 eV off, against 1.03 eV for predicting no change, but among the metal oxides alone it was hardly better than predicting no change. Barriers for electrons failed the same check (1.6 eV off, no better than no change), and oxynitrides, the interface's own dipole and the other properties are unchecked.", "properties": {"barrier for holes": {"bar": "missed, with an error in a change of 0.63 eV, where 0.5 was allowed and predicting no change gives 1.03", "least_change_taken_as_resolved": "0.65 eV"}}, "failed": {"barrier for electrons": "an error in a change of 1.63 eV, against a bar of 0.50 and 1.60 for predicting no change"}}, "known_limit": "Against 12 measured cases on GaN and SiC, ten of this method's conduction edges were within about 0.8 eV, as often high as low. MgO's was about 3 eV too low, and that of an oxide of Al and Ti 1.5 eV too high. So a change in the barrier for electrons between insulators was no better than predicting none.", "caveats": ["By our own rule, a cell is partly crystallised if its cations' strongest Bragg peak is over half a perfect crystal's. Glassy ones have 0.15 to 0.4 of it, and some lie between.", "The hybrid's gaps of these glasses can miss those of real films by about 2 eV either way. Silica's is 9.9 eV against a measured 8.9 (Afanas'ev and Stesmans, 2000), and MgO's barriers on GaN are 2.3 eV for holes and 0.1 for electrons, against a measured 1.2 and 2.8 (Supardan and colleagues, 2019)."], "against_photoemission": "This very pair wasn't compared. In the check's Al₂O₃ on 4H-SiC, the insulator's conduction edge over the channel's valence edge is 0.82 eV below one group's measured value, and the barrier for holes is 0.71 eV above one group's measured value. This design may miss by another amount.", "quench_ps": 13.8, "partly_crystallised": false, "strongest_bragg_peak_of_the_cations": 0.331, "barriers_ev": {"electrons": 0.94, "holes": 3.606}, "r2scan_gap_at_one_k_point_ev": 2.687, "largest_force_left_ev_angstrom": 0.035, "structure_from_learned_potential": {"lattice_angstrom": [[9.228, 5.328, 0.0], [-9.228, 5.328, 0.0], [0.0, 0.0, 44.334]], "sites_fractional": [["Si", 0.0028, 0.5039, 0.6167], ["Si", 0.1664, 0.8333, 0.6166], ["Si", 0.0087, 0.0044, 0.6182], ["Si", 0.1676, 0.3336, 0.6183], ["Si", 0.3261, 0.6593, 0.6206], ["Si", 0.3309, 0.1659, 0.6172], ["Si", 0.5032, 0.503, 0.6207], ["Si", 0.6727, 0.8387, 0.6219], ["Si", 0.4978, 0.001, 0.6174], ["Si", 0.6697, 0.3345, 0.6169], ["Si", 0.8369, 0.6693, 0.6177], ["Si", 0.8335, 0.1687, 0.6183], ["C", 0.1687, 0.6674, 0.6033], ["C", 0.3332, 0.0009, 0.6031], ["C", 0.1685, 0.1696, 0.6028], ["C", 0.3363, 0.5011, 0.6051], ["C", 0.4992, 0.8309, 0.6072], ["C", 0.501, 0.3348, 0.6053], ["C", 0.6682, 0.6702, 0.6055], ["C", 0.8375, 0.0023, 0.6057], ["C", 0.6656, 0.1658, 0.6034], ["C", 0.835, 0.5018, 0.6031], ["C", 0.0011, 0.8357, 0.6032], ["C", 0.0009, 0.3352, 0.6038], ["Si", 0.1673, 0.6665, 0.5611], ["Si", 0.3333, 0.0002, 0.561], ["Si", 0.1666, 0.1671, 0.561], ["Si", 0.3342, 0.5006, 0.5621], ["Si", 0.4997, 0.8321, 0.5627], ["Si", 0.4999, 0.3339, 0.5618], ["Si", 0.6665, 0.6676, 0.5623], ["Si", 0.834, 0.0, 0.5622], ["Si", 0.6665, 0.1665, 0.5611], ["Si", 0.8337, 0.5004, 0.5609], ["Si", 0.9999, 0.8338, 0.5611], ["Si", 0.0001, 0.3335, 0.5614], ["C", 0.1667, 0.5, 0.5473], ["C", 0.3333, 0.8333, 0.5473], ["C", 0.1667, 1.0, 0.5473], ["C", 0.3333, 0.3333, 0.5473], ["C", 0.5, 0.6667, 0.5473], ["C", 0.5, 0.1667, 0.5473], ["C", 0.6667, 0.5, 0.5473], ["C", 0.8333, 0.8333, 0.5473], ["C", 0.6667, 1.0, 0.5473], ["C", 0.8333, 0.3333, 0.5473], ["C", 0.0, 0.6667, 0.5473], ["C", 0.0, 0.1667, 0.5473], ["Si", 0.1667, 0.5, 0.5045], ["Si", 0.3333, 0.8333, 0.5045], ["Si", 0.1667, 1.0, 0.5045], ["Si", 0.3333, 0.3333, 0.5045], ["Si", 0.5, 0.6667, 0.5045], ["Si", 0.5, 0.1667, 0.5045], ["Si", 0.6667, 0.5, 0.5045], ["Si", 0.8333, 0.8333, 0.5045], ["Si", 0.6667, 1.0, 0.5045], ["Si", 0.8333, 0.3333, 0.5045], ["Si", 0.0, 0.6667, 0.5045], ["Si", 0.0, 0.1667, 0.5045], ["C", 0.1667, 0.6667, 0.4903], ["C", 0.3333, 0.0, 0.4903], ["C", 0.1667, 0.1667, 0.4903], ["C", 0.3333, 0.5, 0.4903], ["C", 0.5, 0.8333, 0.4903], ["C", 0.5, 0.3333, 0.4903], ["C", 0.6667, 0.6667, 0.4903], ["C", 0.8333, 0.0, 0.4903], ["C", 0.6667, 0.1667, 0.4903], ["C", 0.8333, 0.5, 0.4903], ["C", 0.0, 0.8333, 0.4903], ["C", 0.0, 0.3333, 0.4903], ["Si", 0.1667, 0.6667, 0.4477], ["Si", 0.3333, 0.0, 0.4477], ["Si", 0.1667, 0.1667, 0.4477], ["Si", 0.3333, 0.5, 0.4477], ["Si", 0.5, 0.8333, 0.4477], ["Si", 0.5, 0.3333, 0.4477], ["Si", 0.6667, 0.6667, 0.4477], ["Si", 0.8333, 0.0, 0.4477], ["Si", 0.6667, 0.1667, 0.4477], ["Si", 0.8333, 0.5, 0.4477], ["Si", 0.0, 0.8333, 0.4477], ["Si", 0.0, 0.3333, 0.4477], ["C", 1.0, 0.5, 0.4337], ["C", 0.1667, 0.8333, 0.4337], ["C", 0.0, 0.0, 0.4337], ["C", 0.1667, 0.3333, 0.4337], ["C", 0.3333, 0.6667, 0.4337], ["C", 0.3333, 0.1667, 0.4337], ["C", 0.5, 0.5, 0.4337], ["C", 0.6667, 0.8333, 0.4337], ["C", 0.5, 1.0, 0.4337], ["C", 0.6667, 0.3333, 0.4337], ["C", 0.8333, 0.6667, 0.4337], ["C", 0.8333, 0.1667, 0.4337], ["Si", 1.0, 0.5, 0.391], ["Si", 0.1667, 0.8333, 0.391], ["Si", 0.0, 0.0, 0.391], ["Si", 0.1667, 0.3333, 0.391], ["Si", 0.3333, 0.6667, 0.391], ["Si", 0.3333, 0.1667, 0.391], ["Si", 0.5, 0.5, 0.391], ["Si", 0.6667, 0.8333, 0.391], ["Si", 0.5, 1.0, 0.391], ["Si", 0.6667, 0.3333, 0.391], ["Si", 0.8333, 0.6667, 0.391], ["Si", 0.8333, 0.1667, 0.391], ["C", 0.1667, 0.6667, 0.3767], ["C", 0.3333, 0.0, 0.3767], ["C", 0.1667, 0.1667, 0.3767], ["C", 0.3333, 0.5, 0.3767], ["C", 0.5, 0.8333, 0.3767], ["C", 0.5, 0.3333, 0.3767], ["C", 0.6667, 0.6667, 0.3767], ["C", 0.8333, 0.0, 0.3767], ["C", 0.6667, 0.1667, 0.3767], ["C", 0.8333, 0.5, 0.3767], ["C", 0.0, 0.8333, 0.3767], ["C", 0.0, 0.3333, 0.3767], ["H", 0.1667, 0.6667, 0.3526], ["H", 0.3333, 0.0, 0.3526], ["H", 0.1667, 0.1667, 0.3526], ["H", 0.3333, 0.5, 0.3526], ["H", 0.5, 0.8333, 0.3526], ["H", 0.5, 0.3333, 0.3526], ["H", 0.6667, 0.6667, 0.3526], ["H", 0.8333, 0.0, 0.3526], ["H", 0.6667, 0.1667, 0.3526], ["H", 0.8333, 0.5, 0.3526], ["H", 0.0, 0.8333, 0.3526], ["H", 0.0, 0.3333, 0.3526], ["Si", 0.0043, 0.5114, 0.9991], ["Si", 0.1665, 0.8373, 0.0022], ["Si", 0.0055, 0.9985, 0.0003], ["Si", 0.1588, 0.3366, 0.9955], ["Si", 0.3347, 0.6725, 0.9992], ["Si", 0.3425, 0.1763, 0.0003], ["Si", 0.5044, 0.5098, 0.9982], ["Si", 0.672, 0.8359, 0.0008], ["Si", 0.5011, 0.0022, 0.0011], ["Si", 0.6652, 0.3358, 0.0023], ["Si", 0.8331, 0.6664, 0.002], ["Si", 0.8337, 0.165, 0.9989], ["C", 0.1692, 0.672, 0.0149], ["C", 0.334, 0.0046, 0.0145], ["C", 0.17, 0.1719, 0.0116], ["C", 0.3316, 0.5013, 0.0116], ["C", 0.5039, 0.836, 0.0141], ["C", 0.5027, 0.3415, 0.015], ["C", 0.6687, 0.6699, 0.0153], ["C", 0.8391, 0.0024, 0.0141], ["C", 0.6684, 0.1692, 0.0142], ["C", 0.8341, 0.5005, 0.0145], ["C", 0.9999, 0.8328, 0.0157], ["C", 0.9973, 0.338, 0.0127], ["Si", 0.167, 0.6671, 0.0571], ["Si", 0.3333, 0.0009, 0.0571], ["Si", 0.1673, 0.1684, 0.0557], ["Si", 0.3325, 0.4996, 0.0553], ["Si", 0.5006, 0.8333, 0.0567], ["Si", 0.5001, 0.3351, 0.0571], ["Si", 0.6665, 0.667, 0.0572], ["Si", 0.8346, 0.0005, 0.0567], ["Si", 0.6675, 0.1672, 0.0569], ["Si", 0.8336, 0.4996, 0.0571], ["Si", 0.9997, 0.8333, 0.0576], ["Si", 0.9997, 0.3344, 0.0558], ["C", 0.1667, 0.5, 0.0709], ["C", 0.3333, 0.8333, 0.0709], ["C", 0.1667, 1.0, 0.0709], ["C", 0.3333, 0.3333, 0.0709], ["C", 0.5, 0.6667, 0.0709], ["C", 0.5, 0.1667, 0.0709], ["C", 0.6667, 0.5, 0.0709], ["C", 0.8333, 0.8333, 0.0709], ["C", 0.6667, 1.0, 0.0709], ["C", 0.8333, 0.3333, 0.0709], ["C", 0.0, 0.6667, 0.0709], ["C", 0.0, 0.1667, 0.0709], ["Si", 0.1667, 0.5, 0.1136], ["Si", 0.3333, 0.8333, 0.1136], ["Si", 0.1667, 1.0, 0.1136], ["Si", 0.3333, 0.3333, 0.1136], ["Si", 0.5, 0.6667, 0.1136], ["Si", 0.5, 0.1667, 0.1136], ["Si", 0.6667, 0.5, 0.1136], ["Si", 0.8333, 0.8333, 0.1136], ["Si", 0.6667, 1.0, 0.1136], ["Si", 0.8333, 0.3333, 0.1136], ["Si", 0.0, 0.6667, 0.1136], ["Si", 0.0, 0.1667, 0.1136], ["C", 0.1667, 0.6667, 0.1278], ["C", 0.3333, 0.0, 0.1278], ["C", 0.1667, 0.1667, 0.1278], ["C", 0.3333, 0.5, 0.1278], ["C", 0.5, 0.8333, 0.1278], ["C", 0.5, 0.3333, 0.1278], ["C", 0.6667, 0.6667, 0.1278], ["C", 0.8333, 0.0, 0.1278], ["C", 0.6667, 0.1667, 0.1278], ["C", 0.8333, 0.5, 0.1278], ["C", 0.0, 0.8333, 0.1278], ["C", 0.0, 0.3333, 0.1278], ["Si", 0.1667, 0.6667, 0.1704], ["Si", 0.3333, 0.0, 0.1704], ["Si", 0.1667, 0.1667, 0.1704], ["Si", 0.3333, 0.5, 0.1704], ["Si", 0.5, 0.8333, 0.1704], ["Si", 0.5, 0.3333, 0.1704], ["Si", 0.6667, 0.6667, 0.1704], ["Si", 0.8333, 0.0, 0.1704], ["Si", 0.6667, 0.1667, 0.1704], ["Si", 0.8333, 0.5, 0.1704], ["Si", 0.0, 0.8333, 0.1704], ["Si", 0.0, 0.3333, 0.1704], ["C", 1.0, 0.5, 0.1845], ["C", 0.1667, 0.8333, 0.1845], ["C", 0.0, 0.0, 0.1845], ["C", 0.1667, 0.3333, 0.1845], ["C", 0.3333, 0.6667, 0.1845], ["C", 0.3333, 0.1667, 0.1845], ["C", 0.5, 0.5, 0.1845], ["C", 0.6667, 0.8333, 0.1845], ["C", 0.5, 1.0, 0.1845], ["C", 0.6667, 0.3333, 0.1845], ["C", 0.8333, 0.6667, 0.1845], ["C", 0.8333, 0.1667, 0.1845], ["Si", 1.0, 0.5, 0.2272], ["Si", 0.1667, 0.8333, 0.2272], ["Si", 0.0, 0.0, 0.2272], ["Si", 0.1667, 0.3333, 0.2272], ["Si", 0.3333, 0.6667, 0.2272], ["Si", 0.3333, 0.1667, 0.2272], ["Si", 0.5, 0.5, 0.2272], ["Si", 0.6667, 0.8333, 0.2272], ["Si", 0.5, 1.0, 0.2272], ["Si", 0.6667, 0.3333, 0.2272], ["Si", 0.8333, 0.6667, 0.2272], ["Si", 0.8333, 0.1667, 0.2272], ["C", 0.1667, 0.6667, 0.2414], ["C", 0.3333, 0.0, 0.2414], ["C", 0.1667, 0.1667, 0.2414], ["C", 0.3333, 0.5, 0.2414], ["C", 0.5, 0.8333, 0.2414], ["C", 0.5, 0.3333, 0.2414], ["C", 0.6667, 0.6667, 0.2414], ["C", 0.8333, 0.0, 0.2414], ["C", 0.6667, 0.1667, 0.2414], ["C", 0.8333, 0.5, 0.2414], ["C", 0.0, 0.8333, 0.2414], ["C", 0.0, 0.3333, 0.2414], ["H", 0.1667, 0.6667, 0.2655], ["H", 0.3333, 0.0, 0.2655], ["H", 0.1667, 0.1667, 0.2655], ["H", 0.3333, 0.5, 0.2655], ["H", 0.5, 0.8333, 0.2655], ["H", 0.5, 0.3333, 0.2655], ["H", 0.6667, 0.6667, 0.2655], ["H", 0.8333, 0.0, 0.2655], ["H", 0.6667, 0.1667, 0.2655], ["H", 0.8333, 0.5, 0.2655], ["H", 0.0, 0.8333, 0.2655], ["H", 0.0, 0.3333, 0.2655], ["O", 0.0445, 0.8015, 0.8075], ["O", 0.8836, 0.8877, 0.7085], ["O", 0.0553, 0.1758, 0.7366], ["O", 0.2842, 0.6284, 0.6578], ["Al", 0.963, 0.5212, 0.7256], ["O", 0.1621, 0.8727, 0.8616], ["O", 0.1143, 0.6241, 0.854], ["O", 0.0212, 0.0277, 0.8691], ["Al", 0.0543, 0.0118, 0.7269], ["O", 0.4911, 0.012, 0.6543], ["O", 0.3117, 0.8719, 0.9156], ["O", 0.8653, 0.3594, 0.9233], ["O", 0.6885, 0.8313, 0.9638], ["O", 0.3136, 0.4378, 0.7089], ["Al", 0.6926, 0.6701, 0.9431], ["Al", 0.5076, 0.2254, 0.8799], ["B", 0.3509, 0.2393, 0.8161], ["Al", 0.6748, 0.4426, 0.6845], ["Al", 0.4377, 0.8328, 0.7866], ["Al", 0.0029, 0.694, 0.8409], ["Al", 0.9011, 0.4392, 0.7865], ["O", 0.0412, 0.8549, 0.9195], ["Al", 0.5052, 0.5334, 0.6972], ["O", 0.044, 0.0124, 0.6551], ["Al", 0.2435, 0.3219, 0.7418], ["O", 0.5311, 0.6898, 0.8028], ["O", 0.5184, 0.1953, 0.9207], ["O", 0.7167, 0.542, 0.9172], ["B", 0.2089, 0.5257, 0.7839], ["O", 0.5997, 0.9965, 0.8005], ["B", 0.6461, 0.664, 0.7965], ["O", 0.9078, 0.1023, 0.913], ["O", 0.4707, 0.8644, 0.7466], ["Al", 0.1589, 0.7004, 0.6781], ["O", 0.9325, 0.1873, 0.801], ["Al", 0.1849, 0.4502, 0.6832], ["O", 0.6356, 0.4004, 0.8633], ["O", 0.3232, 0.69, 0.9635], ["O", 0.8722, 0.7098, 0.8665], ["Al", 0.8818, 0.7328, 0.6904], ["O", 0.7648, 0.7393, 0.7798], ["O", 0.9135, 0.355, 0.7514], ["Al", 0.3776, 0.7324, 0.7173], ["O", 0.5663, 0.6297, 0.8657], ["O", 0.1505, 0.8375, 0.9639], ["Al", 0.1969, 0.6998, 0.9407], ["O", 0.5013, 0.0134, 0.9654], ["O", 0.3431, 0.8468, 0.6932], ["O", 0.3312, 0.5579, 0.8564], ["O", 0.7853, 0.077, 0.8555], ["O", 0.8246, 0.1815, 0.6545], ["O", 0.7445, 0.0517, 0.72], ["Al", 0.6749, 0.4062, 0.8238], ["Al", 0.6163, 0.9906, 0.875], ["O", 0.3318, 0.3517, 0.8199], ["Al", 0.7636, 0.9751, 0.9348], ["O", 0.5318, 0.5355, 0.9622], ["O", 0.6179, 0.5376, 0.8128], ["O", 0.0106, 0.5531, 0.9625], ["Al", 0.764, 0.1211, 0.818], ["Al", 0.9741, 0.1696, 0.8759], ["O", 0.4757, 0.8052, 0.8696], ["O", 0.8284, 0.653, 0.9649], ["O", 0.8049, 0.4113, 0.7029], ["O", 0.6505, 0.3392, 0.9636], ["Al", 0.5829, 0.0451, 0.7332], ["B", 0.0667, 0.8902, 0.9485], ["O", 0.5623, 0.1731, 0.7547], ["O", 0.6224, 0.9834, 0.9145], ["Al", 0.143, 0.4883, 0.8731], ["O", 0.2748, 0.6691, 0.7874], ["Al", 0.6971, 0.5764, 0.8792], ["O", 0.8281, 0.1375, 0.9626], ["Al", 0.4801, 0.0056, 0.9275], ["Al", 0.9294, 0.743, 0.7753], ["O", 0.7647, 0.8127, 0.9133], ["Al", 0.9776, 0.2824, 0.9318], ["Al", 0.9209, 0.2221, 0.7285], ["O", 0.0139, 0.6898, 0.7036], ["O", 0.8448, 0.6659, 0.654], ["B", 0.4347, 0.9821, 0.6817], ["O", 0.2278, 0.0977, 0.8167], ["O", 0.6919, 0.3441, 0.6539], ["O", 0.6907, 0.8572, 0.6586], ["O", 0.533, 0.719, 0.7076], ["O", 0.9981, 0.341, 0.6978], ["O", 0.3842, 0.1948, 0.9635], ["O", 0.0526, 0.3192, 0.845], ["Al", 0.1907, 0.0489, 0.8576], ["O", 0.0186, 0.9718, 0.9636], ["O", 0.1628, 0.8269, 0.6528], ["Al", 0.191, 0.9552, 0.7905], ["O", 0.704, 0.6077, 0.7024], ["O", 0.5139, 0.5049, 0.6575], ["O", 0.3086, 0.1472, 0.654], ["O", 0.9295, 0.5877, 0.761], ["O", 0.5376, 0.0919, 0.8658], ["O", 0.3567, 0.9574, 0.7906], ["Al", 0.8627, 0.343, 0.672], ["Al", 0.8243, 0.4796, 0.94], ["O", 0.0852, 0.3372, 0.8969], ["O", 0.176, 0.6158, 0.9053], ["B", 0.1789, 0.0714, 0.6692], ["O", 0.072, 0.4465, 0.8003], ["O", 0.3371, 0.1935, 0.873], ["O", 0.1868, 0.597, 0.7114], ["O", 0.7289, 0.2721, 0.8069], ["O", 0.0679, 0.9154, 0.7585], ["O", 0.5121, 0.3588, 0.7055], ["B", 0.5141, 0.2456, 0.9493], ["Al", 0.4443, 0.2053, 0.7273], ["O", 0.4868, 0.2499, 0.8122], ["Al", 0.9277, 0.865, 0.892], ["Al", 0.7136, 0.8781, 0.6975], ["Al", 0.2286, 0.7734, 0.8815], ["O", 0.4925, 0.0886, 0.7041], ["O", 0.0052, 0.5086, 0.6546], ["B", 0.0262, 0.3112, 0.8153], ["B", 0.4607, 0.673, 0.867], ["Al", 0.5307, 0.1259, 0.7936], ["O", 0.1226, 0.3302, 0.96], ["Al", 0.4524, 0.5296, 0.8291], ["O", 0.1886, 0.0566, 0.6996], ["O", 0.8662, 0.5301, 0.8187], ["O", 0.1686, 0.3313, 0.6545], ["O", 0.3177, 0.2124, 0.7512], ["O", 0.2522, 0.4489, 0.7678]]}, "structure_after_r2scan": {"lattice_angstrom": [[9.228, 5.328, 0.0], [-9.228, 5.328, 0.0], [0.0, 0.0, 44.334]], "sites_fractional": [["Si", 0.0, 0.5006, 0.6165], ["Si", 0.1647, 0.8304, 0.6166], ["Si", 0.007, 0.0016, 0.618], ["Si", 0.1655, 0.3303, 0.6178], ["Si", 0.3237, 0.6556, 0.6201], ["Si", 0.3291, 0.1631, 0.6171], ["Si", 0.4997, 0.5001, 0.6202], ["Si", 0.6703, 0.8355, 0.6214], ["Si", 0.4961, 0.9983, 0.6172], ["Si", 0.6678, 0.3328, 0.617], ["Si", 0.8355, 0.6686, 0.6173], ["Si", 0.8317, 0.1656, 0.618], ["C", 0.1663, 0.6647, 0.6032], ["C", 0.3317, 0.9984, 0.6031], ["C", 0.167, 0.1671, 0.6027], ["C", 0.3336, 0.4981, 0.6046], ["C", 0.4972, 0.8286, 0.6071], ["C", 0.4992, 0.3323, 0.6055], ["C", 0.6659, 0.6674, 0.6053], ["C", 0.8359, 0.9998, 0.6055], ["C", 0.6641, 0.164, 0.6035], ["C", 0.833, 0.4999, 0.6032], ["C", 0.0006, 0.8341, 0.603], ["C", 0.999, 0.3327, 0.6037], ["Si", 0.1668, 0.666, 0.561], ["Si", 0.3329, 0.9998, 0.561], ["Si", 0.1665, 0.1667, 0.5609], ["Si", 0.3337, 0.5001, 0.5619], ["Si", 0.4992, 0.8314, 0.5625], ["Si", 0.4997, 0.3333, 0.5619], ["Si", 0.6661, 0.6671, 0.5622], ["Si", 0.8339, 0.9996, 0.5621], ["Si", 0.6661, 0.1662, 0.5612], ["Si", 0.8334, 0.5, 0.561], ["Si", 0.0, 0.8337, 0.561], ["Si", 0.9998, 0.3331, 0.5613], ["C", 0.1667, 0.5, 0.5473], ["C", 0.3333, 0.8333, 0.5473], ["C", 0.1667, 1.0, 0.5473], ["C", 0.3333, 0.3333, 0.5473], ["C", 0.5, 0.6667, 0.5473], ["C", 0.5, 0.1667, 0.5473], ["C", 0.6667, 0.5, 0.5473], ["C", 0.8333, 0.8333, 0.5473], ["C", 0.6667, 1.0, 0.5473], ["C", 0.8333, 0.3333, 0.5473], ["C", 0.0, 0.6667, 0.5473], ["C", 0.0, 0.1667, 0.5473], ["Si", 0.1667, 0.5, 0.5045], ["Si", 0.3333, 0.8333, 0.5045], ["Si", 0.1667, 1.0, 0.5045], ["Si", 0.3333, 0.3333, 0.5045], ["Si", 0.5, 0.6667, 0.5045], ["Si", 0.5, 0.1667, 0.5045], ["Si", 0.6667, 0.5, 0.5045], ["Si", 0.8333, 0.8333, 0.5045], ["Si", 0.6667, 1.0, 0.5045], ["Si", 0.8333, 0.3333, 0.5045], ["Si", 0.0, 0.6667, 0.5045], ["Si", 0.0, 0.1667, 0.5045], ["C", 0.1667, 0.6667, 0.4903], ["C", 0.3333, 0.0, 0.4903], ["C", 0.1667, 0.1667, 0.4903], ["C", 0.3333, 0.5, 0.4903], ["C", 0.5, 0.8333, 0.4903], ["C", 0.5, 0.3333, 0.4903], ["C", 0.6667, 0.6667, 0.4903], ["C", 0.8333, 0.0, 0.4903], ["C", 0.6667, 0.1667, 0.4903], ["C", 0.8333, 0.5, 0.4903], ["C", 0.0, 0.8333, 0.4903], ["C", 0.0, 0.3333, 0.4903], ["Si", 0.1667, 0.6667, 0.4477], ["Si", 0.3333, 0.0, 0.4477], ["Si", 0.1667, 0.1667, 0.4477], ["Si", 0.3333, 0.5, 0.4477], ["Si", 0.5, 0.8333, 0.4477], ["Si", 0.5, 0.3333, 0.4477], ["Si", 0.6667, 0.6667, 0.4477], ["Si", 0.8333, 0.0, 0.4477], ["Si", 0.6667, 0.1667, 0.4477], ["Si", 0.8333, 0.5, 0.4477], ["Si", 0.0, 0.8333, 0.4477], ["Si", 0.0, 0.3333, 0.4477], ["C", 1.0, 0.5, 0.4337], ["C", 0.1667, 0.8333, 0.4337], ["C", 0.0, 0.0, 0.4337], ["C", 0.1667, 0.3333, 0.4337], ["C", 0.3333, 0.6667, 0.4337], ["C", 0.3333, 0.1667, 0.4337], ["C", 0.5, 0.5, 0.4337], ["C", 0.6667, 0.8333, 0.4337], ["C", 0.5, 1.0, 0.4337], ["C", 0.6667, 0.3333, 0.4337], ["C", 0.8333, 0.6667, 0.4337], ["C", 0.8333, 0.1667, 0.4337], ["Si", 1.0, 0.5, 0.391], ["Si", 0.1667, 0.8333, 0.391], ["Si", 0.0, 0.0, 0.391], ["Si", 0.1667, 0.3333, 0.391], ["Si", 0.3333, 0.6667, 0.391], ["Si", 0.3333, 0.1667, 0.391], ["Si", 0.5, 0.5, 0.391], ["Si", 0.6667, 0.8333, 0.391], ["Si", 0.5, 1.0, 0.391], ["Si", 0.6667, 0.3333, 0.391], ["Si", 0.8333, 0.6667, 0.391], ["Si", 0.8333, 0.1667, 0.391], ["C", 0.1667, 0.6667, 0.3767], ["C", 0.3333, 0.0, 0.3767], ["C", 0.1667, 0.1667, 0.3767], ["C", 0.3333, 0.5, 0.3767], ["C", 0.5, 0.8333, 0.3767], ["C", 0.5, 0.3333, 0.3767], ["C", 0.6667, 0.6667, 0.3767], ["C", 0.8333, 0.0, 0.3767], ["C", 0.6667, 0.1667, 0.3767], ["C", 0.8333, 0.5, 0.3767], ["C", 0.0, 0.8333, 0.3767], ["C", 0.0, 0.3333, 0.3767], ["H", 0.1667, 0.6667, 0.3526], ["H", 0.3333, 0.0, 0.3526], ["H", 0.1667, 0.1667, 0.3526], ["H", 0.3333, 0.5, 0.3526], ["H", 0.5, 0.8333, 0.3526], ["H", 0.5, 0.3333, 0.3526], ["H", 0.6667, 0.6667, 0.3526], ["H", 0.8333, 0.0, 0.3526], ["H", 0.6667, 0.1667, 0.3526], ["H", 0.8333, 0.5, 0.3526], ["H", 0.0, 0.8333, 0.3526], ["H", 0.0, 0.3333, 0.3526], ["Si", 0.0025, 0.5079, 0.9996], ["Si", 0.1655, 0.8349, 0.0024], ["Si", 0.0046, 0.9959, 0.9999], ["Si", 0.1574, 0.3335, 0.9955], ["Si", 0.3335, 0.6697, 0.9993], ["Si", 0.3409, 0.1735, 0.0002], ["Si", 0.5027, 0.5068, 0.9982], ["Si", 0.6704, 0.833, 0.0009], ["Si", 0.4992, 0.9996, 0.0011], ["Si", 0.6634, 0.3324, 0.0025], ["Si", 0.8317, 0.6639, 0.0019], ["Si", 0.8321, 0.1616, 0.999], ["C", 0.1681, 0.6697, 0.0149], ["C", 0.3327, 0.0023, 0.0145], ["C", 0.1688, 0.1695, 0.0114], ["C", 0.3303, 0.4989, 0.0115], ["C", 0.5025, 0.8338, 0.0139], ["C", 0.5013, 0.3391, 0.0148], ["C", 0.6674, 0.6674, 0.0152], ["C", 0.8382, 0.9997, 0.014], ["C", 0.6672, 0.1664, 0.0141], ["C", 0.8324, 0.4979, 0.0145], ["C", 0.9987, 0.8306, 0.0155], ["C", 0.996, 0.3351, 0.0127], ["Si", 0.1669, 0.6667, 0.0571], ["Si", 0.333, 0.0004, 0.057], ["Si", 0.1671, 0.1678, 0.0557], ["Si", 0.3324, 0.4992, 0.0553], ["Si", 0.5004, 0.8329, 0.0566], ["Si", 0.4999, 0.3348, 0.0571], ["Si", 0.6664, 0.6666, 0.0571], ["Si", 0.8346, 0.9999, 0.0566], ["Si", 0.6674, 0.1667, 0.0568], ["Si", 0.8332, 0.4991, 0.0572], ["Si", 0.9993, 0.8328, 0.0575], ["Si", 0.9992, 0.3338, 0.0559], ["C", 0.1667, 0.5, 0.0709], ["C", 0.3333, 0.8333, 0.0709], ["C", 0.1667, 1.0, 0.0709], ["C", 0.3333, 0.3333, 0.0709], ["C", 0.5, 0.6667, 0.0709], ["C", 0.5, 0.1667, 0.0709], ["C", 0.6667, 0.5, 0.0709], ["C", 0.8333, 0.8333, 0.0709], ["C", 0.6667, 1.0, 0.0709], ["C", 0.8333, 0.3333, 0.0709], ["C", 0.0, 0.6667, 0.0709], ["C", 0.0, 0.1667, 0.0709], ["Si", 0.1667, 0.5, 0.1136], ["Si", 0.3333, 0.8333, 0.1136], ["Si", 0.1667, 1.0, 0.1136], ["Si", 0.3333, 0.3333, 0.1136], ["Si", 0.5, 0.6667, 0.1136], ["Si", 0.5, 0.1667, 0.1136], ["Si", 0.6667, 0.5, 0.1136], ["Si", 0.8333, 0.8333, 0.1136], ["Si", 0.6667, 1.0, 0.1136], ["Si", 0.8333, 0.3333, 0.1136], ["Si", 0.0, 0.6667, 0.1136], ["Si", 0.0, 0.1667, 0.1136], ["C", 0.1667, 0.6667, 0.1278], ["C", 0.3333, 0.0, 0.1278], ["C", 0.1667, 0.1667, 0.1278], ["C", 0.3333, 0.5, 0.1278], ["C", 0.5, 0.8333, 0.1278], ["C", 0.5, 0.3333, 0.1278], ["C", 0.6667, 0.6667, 0.1278], ["C", 0.8333, 0.0, 0.1278], ["C", 0.6667, 0.1667, 0.1278], ["C", 0.8333, 0.5, 0.1278], ["C", 0.0, 0.8333, 0.1278], ["C", 0.0, 0.3333, 0.1278], ["Si", 0.1667, 0.6667, 0.1704], ["Si", 0.3333, 0.0, 0.1704], ["Si", 0.1667, 0.1667, 0.1704], ["Si", 0.3333, 0.5, 0.1704], ["Si", 0.5, 0.8333, 0.1704], ["Si", 0.5, 0.3333, 0.1704], ["Si", 0.6667, 0.6667, 0.1704], ["Si", 0.8333, 0.0, 0.1704], ["Si", 0.6667, 0.1667, 0.1704], ["Si", 0.8333, 0.5, 0.1704], ["Si", 0.0, 0.8333, 0.1704], ["Si", 0.0, 0.3333, 0.1704], ["C", 1.0, 0.5, 0.1845], ["C", 0.1667, 0.8333, 0.1845], ["C", 0.0, 0.0, 0.1845], ["C", 0.1667, 0.3333, 0.1845], ["C", 0.3333, 0.6667, 0.1845], ["C", 0.3333, 0.1667, 0.1845], ["C", 0.5, 0.5, 0.1845], ["C", 0.6667, 0.8333, 0.1845], ["C", 0.5, 1.0, 0.1845], ["C", 0.6667, 0.3333, 0.1845], ["C", 0.8333, 0.6667, 0.1845], ["C", 0.8333, 0.1667, 0.1845], ["Si", 1.0, 0.5, 0.2272], ["Si", 0.1667, 0.8333, 0.2272], ["Si", 0.0, 0.0, 0.2272], ["Si", 0.1667, 0.3333, 0.2272], ["Si", 0.3333, 0.6667, 0.2272], ["Si", 0.3333, 0.1667, 0.2272], ["Si", 0.5, 0.5, 0.2272], ["Si", 0.6667, 0.8333, 0.2272], ["Si", 0.5, 1.0, 0.2272], ["Si", 0.6667, 0.3333, 0.2272], ["Si", 0.8333, 0.6667, 0.2272], ["Si", 0.8333, 0.1667, 0.2272], ["C", 0.1667, 0.6667, 0.2414], ["C", 0.3333, 0.0, 0.2414], ["C", 0.1667, 0.1667, 0.2414], ["C", 0.3333, 0.5, 0.2414], ["C", 0.5, 0.8333, 0.2414], ["C", 0.5, 0.3333, 0.2414], ["C", 0.6667, 0.6667, 0.2414], ["C", 0.8333, 0.0, 0.2414], ["C", 0.6667, 0.1667, 0.2414], ["C", 0.8333, 0.5, 0.2414], ["C", 0.0, 0.8333, 0.2414], ["C", 0.0, 0.3333, 0.2414], ["H", 0.1667, 0.6667, 0.2655], ["H", 0.3333, 0.0, 0.2655], ["H", 0.1667, 0.1667, 0.2655], ["H", 0.3333, 0.5, 0.2655], ["H", 0.5, 0.8333, 0.2655], ["H", 0.5, 0.3333, 0.2655], ["H", 0.6667, 0.6667, 0.2655], ["H", 0.8333, 0.0, 0.2655], ["H", 0.6667, 0.1667, 0.2655], ["H", 0.8333, 0.5, 0.2655], ["H", 0.0, 0.8333, 0.2655], ["H", 0.0, 0.3333, 0.2655], ["O", 0.0377, 0.7868, 0.807], ["O", 0.8748, 0.8699, 0.7081], ["O", 0.0474, 0.1597, 0.7354], ["O", 0.2776, 0.6192, 0.6573], ["Al", 0.9641, 0.5047, 0.7255], ["O", 0.1512, 0.8588, 0.8613], ["O", 0.1076, 0.6116, 0.8546], ["O", 0.0142, 0.0145, 0.8694], ["Al", 0.0457, 0.9953, 0.726], ["O", 0.4885, 0.008, 0.6542], ["O", 0.3072, 0.8615, 0.9152], ["O", 0.8631, 0.3525, 0.9236], ["O", 0.687, 0.826, 0.9638], ["O", 0.308, 0.4244, 0.709], ["Al", 0.6894, 0.6624, 0.9431], ["Al", 0.5025, 0.2088, 0.8801], ["B", 0.3447, 0.224, 0.8166], ["Al", 0.6644, 0.4141, 0.6879], ["Al", 0.4251, 0.8226, 0.7859], ["Al", 0.9959, 0.679, 0.8403], ["Al", 0.8976, 0.4233, 0.7864], ["O", 0.0363, 0.8435, 0.9194], ["Al", 0.4987, 0.5191, 0.6962], ["O", 0.0422, 0.0095, 0.655], ["Al", 0.2357, 0.3056, 0.7416], ["O", 0.5292, 0.6692, 0.8035], ["O", 0.5142, 0.1856, 0.9209], ["O", 0.7146, 0.5316, 0.9176], ["B", 0.2036, 0.5088, 0.7841], ["O", 0.589, 0.9801, 0.8009], ["B", 0.6417, 0.6428, 0.7968], ["O", 0.9035, 0.0935, 0.9133], ["O", 0.4643, 0.8525, 0.7463], ["Al", 0.1536, 0.6882, 0.677], ["O", 0.9247, 0.1709, 0.8016], ["Al", 0.1833, 0.441, 0.6829], ["O", 0.6345, 0.3816, 0.8637], ["O", 0.3214, 0.6853, 0.9634], ["O", 0.8658, 0.6944, 0.8663], ["Al", 0.8736, 0.7142, 0.6904], ["O", 0.7577, 0.7155, 0.779], ["O", 0.9094, 0.3374, 0.7519], ["Al", 0.3746, 0.7207, 0.7167], ["O", 0.5582, 0.6002, 0.8664], ["O", 0.1489, 0.8328, 0.9638], ["Al", 0.1899, 0.6898, 0.9417], ["O", 0.4967, 0.0094, 0.9654], ["O", 0.3418, 0.8347, 0.6923], ["O", 0.3284, 0.5467, 0.8575], ["O", 0.7822, 0.0681, 0.856], ["O", 0.8237, 0.1765, 0.6542], ["O", 0.7381, 0.0395, 0.7192], ["Al", 0.6713, 0.3885, 0.8241], ["Al", 0.6148, 0.9776, 0.8759], ["O", 0.3272, 0.3376, 0.82], ["Al", 0.7604, 0.9684, 0.9354], ["O", 0.5288, 0.5305, 0.962], ["O", 0.6152, 0.5176, 0.8133], ["O", 0.0075, 0.5479, 0.9628], ["Al", 0.7554, 0.1046, 0.8183], ["Al", 0.9708, 0.1595, 0.8764], ["O", 0.4929, 0.7923, 0.8699], ["O", 0.8266, 0.6489, 0.9648], ["O", 0.7988, 0.3891, 0.7045], ["O", 0.6484, 0.3325, 0.9635], ["Al", 0.5771, 0.0337, 0.7328], ["B", 0.0634, 0.8828, 0.9484], ["O", 0.552, 0.1575, 0.7548], ["O", 0.6178, 0.9739, 0.9153], ["Al", 0.1411, 0.4788, 0.8739], ["O", 0.2715, 0.653, 0.7873], ["Al", 0.6939, 0.5568, 0.8795], ["O", 0.8262, 0.1326, 0.9625], ["Al", 0.4745, 0.9952, 0.9277], ["Al", 0.9245, 0.7253, 0.7745], ["O", 0.7601, 0.8031, 0.9132], ["Al", 0.9735, 0.2739, 0.9324], ["Al", 0.9149, 0.2085, 0.7278], ["O", 0.0061, 0.6709, 0.703], ["O", 0.8475, 0.6737, 0.6532], ["B", 0.4293, 0.9713, 0.6812], ["O", 0.2197, 0.0831, 0.8169], ["O", 0.6911, 0.3415, 0.6543], ["O", 0.6854, 0.8515, 0.6582], ["O", 0.5298, 0.7064, 0.7071], ["O", 0.997, 0.3348, 0.6982], ["O", 0.382, 0.1908, 0.9633], ["O", 0.0515, 0.3046, 0.8452], ["Al", 0.183, 0.0358, 0.8577], ["O", 0.0174, 0.9671, 0.963], ["O", 0.163, 0.8214, 0.6529], ["Al", 0.1812, 0.9436, 0.7899], ["O", 0.6962, 0.5848, 0.7018], ["O", 0.5002, 0.4992, 0.6569], ["O", 0.306, 0.1422, 0.654], ["O", 0.9303, 0.5723, 0.7608], ["O", 0.5298, 0.0731, 0.8664], ["O", 0.3463, 0.9439, 0.79], ["Al", 0.8616, 0.3358, 0.6718], ["Al", 0.8218, 0.4718, 0.9406], ["O", 0.0806, 0.3273, 0.8972], ["O", 0.1638, 0.6039, 0.9063], ["B", 0.1762, 0.0654, 0.6689], ["O", 0.0673, 0.4304, 0.8006], ["O", 0.3331, 0.1787, 0.8724], ["O", 0.1843, 0.5868, 0.7112], ["O", 0.7216, 0.2551, 0.8066], ["O", 0.0595, 0.8989, 0.7576], ["O", 0.4981, 0.3392, 0.7061], ["B", 0.5116, 0.2376, 0.9495], ["Al", 0.4282, 0.184, 0.7276], ["O", 0.4799, 0.2331, 0.8126], ["Al", 0.9205, 0.8505, 0.8919], ["Al", 0.7081, 0.8657, 0.6967], ["Al", 0.2085, 0.7587, 0.883], ["O", 0.4834, 0.0755, 0.7042], ["O", 0.001, 0.5029, 0.6546], ["B", 0.0211, 0.2943, 0.8157], ["B", 0.4623, 0.6564, 0.8681], ["Al", 0.5229, 0.1111, 0.7936], ["O", 0.1196, 0.3247, 0.9601], ["Al", 0.4497, 0.5133, 0.8299], ["O", 0.1847, 0.0463, 0.6995], ["O", 0.8627, 0.513, 0.8186], ["O", 0.1635, 0.3241, 0.654], ["O", 0.3058, 0.1935, 0.7522], ["O", 0.2437, 0.4304, 0.7678]]}, "definitions": "The barrier for holes is the channel's valence edge less the insulator's, and that for electrons is the insulator's conduction edge less the channel's. By our own rule, the glass's valence edge passes over one filled level for every 20 anions, which in oxides usually puts it 0.2 to 0.7 eV under the highest, and with nitrogen can put it further. Its conduction edge passes over up to as many empty levels that are spread over fewer than ten atoms.", "run_times": ["r²SCAN and HSE06 on the channel's crystal (8 atoms): 8 s on 16 vCPUs (Intel Xeon).", "melt, quench and vibrations of the glass with PET-MAD, 6 runs (125 atoms): 2,218 to 2,417 s each on 4 vCPUs (AMD EPYC).", "r²SCAN relaxation of the glass in the DFT code, 6 runs (125 atoms): 104 to 280 s each on 16 vCPUs (AMD EPYC).", "levels of the glass in the DFT code, once with HSE06 and twice with dielectric-dependent PBE0, 6 runs (125 atoms): 142 to 406 s each on 16 vCPUs (AMD EPYC, Intel Xeon).", "melt and quench of the insulator on the channel with PET-MAD, 10 runs (295 atoms): 812 to 2,198 s each on 16 vCPUs (AMD EPYC, Intel Xeon).", "r²SCAN relaxation of the stack in the DFT code, 10 runs (391 atoms): 185 to 352 s each on 16 vCPUs (AMD EPYC, Intel Xeon)."]}